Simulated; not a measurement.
{"formula": "Ba3In(BO3)3", "space_group": "R-3", "property": "dielectric response", "method": {"name": "r²SCAN perturbation theory, at 0 K", "program": "dft", "known_error": "In our tests against measurements, in r²SCAN, electronic permittivities of main-group and closed-shell compounds were typically 4% too high (65 crystals), and static ones under 20 were 4% off (85, mostly measured at room temperature)."}, "notes": ["The indices and the reflectance, at normal incidence, hold well below the gap and above the vibrations, and the polarisability is by Clausius and Mossotti's relation. A single permittivity is a mean over directions, and the single index and the reflectance follow from the mean electronic permittivity. The principal indices are listed lowest first, and the birefringence is their spread.", "Tensors have x along a and y in the plane of a and b, and a Born tensor is that of the atom at its site's listed position, with a row for each direction of the field. An element's sites are numbered in the structure's order.", "The listed frequencies are harmonic, at Γ and transverse, with each degenerate set given once. Stability away from Γ wasn't calculated.", "The remaining notes are on the crystal's structure and ground state.", "The gap in r²SCAN is typically 20 to 30% too narrow, by our tests."], "values": {"static_permittivity": 10.5, "electronic_permittivity": 3.24, "ionic_permittivity": 7.25, "refractive_index": 1.8, "principal_refractive_indices": [1.796, 1.796, 1.813], "birefringence": 0.017, "reflectance_below_the_gap": 0.082, "electronic_polarisability_Å3_per_formula_unit": 22.6, "static_permittivity_tensor": [[10.6, 0, 0], [0, 10.6, 0], [0, 0, 10.3]], "electronic_permittivity_tensor": [[3.22, 0, 0], [0, 3.22, 0], [0, 0, 3.29]], "born_charges_e": [{"site": "Ba", "mean": 2.71, "tensor": [[2.82, 0.25, 0.05], [0.22, 2.78, -0.01], [0.11, -0.07, 2.54]]}, {"site": "In1", "mean": 3.37, "tensor": [[3.16, -0.15, 0], [0.15, 3.16, 0], [0, 0, 3.77]]}, {"site": "In2", "mean": 3.33, "tensor": [[3.22, -0.09, 0], [0.09, 3.22, 0], [0, 0, 3.53]]}, {"site": "B", "mean": 2.05, "tensor": [[2.07, -0.92, -0.1], [-1.05, 1.32, -0.49], [-0.3, -0.29, 2.77]]}, {"site": "O1", "mean": -1.98, "tensor": [[-2.22, 0.42, -0.26], [0.57, -1.95, 0.36], [-0.24, 0.28, -1.77]]}, {"site": "O2", "mean": -1.93, "tensor": [[-2.1, -0.07, -0.37], [-0.11, -1.68, -0.12], [-0.45, -0.15, -2.02]]}, {"site": "O3", "mean": -1.97, "tensor": [[-1.65, 0.08, -0.14], [0.04, -1.51, 0.43], [-0.05, 0.32, -2.73]]}], "infrared_active_frequencies_cm-1": [82, 87, 99, 114, 120, 131, 153, 160, 186, 188, 202, 205, 208, 228, 239, 261, 316, 326, 328, 373, 564, 565, 592, 604, 753, 758, 914, 918, 1183, 1205, 1263, 1270], "permittivity_that_each_adds": [0.42, 0.19, 0.3, 0.34, 0.08, 0.03, 0.0, 1.2, 0.12, 1.12, 0.32, 0.94, 0.2, 0.35, 0.63, 0.11, 0.19, 0.1, 0.05, 0.03, 0.01, 0.0, 0.0, 0.01, 0.08, 0.0, 0.0, 0.0, 0.2, 0.05, 0.14, 0.01], "other_optical_frequencies_cm-1": [76, 84, 94, 105, 123, 135, 160, 185, 191, 197, 209, 213, 246, 251, 270, 284, 331, 405, 562, 570, 594, 595, 763, 766, 915, 922, 1167, 1253, 1275, 1277], "highest_polar_longitudinal_frequency_cm-1": 1313}, "structure": {"cell": {"a": 12.781, "c": 9.401}, "sites": [["Ba", "18f", 0.0388, 0.4701, 0.3055], ["In", "3a", 0, 0, 0], ["In", "3b", 0, 0, 0.5], ["B", "18f", 0.0553, 0.1864, 0.235], ["O", "18f", 0.0114, 0.2579, 0.1866], ["O", "18f", 0.032, 0.8834, 0.1451], ["O", "18f", 0.0496, 0.1621, 0.3799]], "relaxed_in": "r²SCAN", "starting_structure": "a calculated one from the Materials Project"}, "ground_state": {"method": "r²SCAN", "program": "dft", "energy_above_hull_meV_per_atom": 0, "magnetic_order": "none"}, "notes_on_the_results": {"notes": ["Of the 7.25 that the ions add to the mean permittivity, 1.20 comes from the vibration at 160 cm⁻¹ (kinetic energy 56% Ba, 23% O and 18% In), 1.12 from that at 188 cm⁻¹ (68% O and 21% In) and 0.94 from that at 205 cm⁻¹ (83% O and 10% B). The lowest vibration that adds 0.1 or more is at 82 cm⁻¹ (85% Ba and 10% In), and adds 0.42. The polar vibrations' mean frequency, weighted by what each adds and taken over inverse squares, is 158 cm⁻¹.", "The lowest optical vibration's kinetic energy is 97% Ba, and the highest one's 71% B and 29% O.", "The structure's symmetry forbids piezoelectricity."]}, "run_times": {"this_property": ["r²SCAN DFPT Γ-point phonons, permittivity and Born charges with their ground state (32 atoms, 3×3×3 k-mesh, further k-points of its own for the field's response): 77 s on 16 vCPUs (AMD EPYC)."]}}